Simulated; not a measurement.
{"formula": "KF", "space_group": "Fm-3m", "property": "sound speeds, the Debye temperature, and rough estimates of the thermal conductivity", "method": {"name": "Christoffel's equation for sound, starting from the crystal as relaxed in vdW-DF3-opt2", "program": "VASP 6.6.1", "run_in": "vdW-DF3-opt2", "by_quantity": ["Debye temperature, longitudinal speed of sound, transverse speed of sound: vdW-DF3-opt2, from the elastic constants"], "in_general": "The elastic constants, from strained cells in the ground state's own method, give the speeds and the Debye temperature. Cahill's model gives the conductivity of a glass, and Slack's formula a rough one for the crystal, with no scattering calculated and the anharmonicity guessed from Poisson's ratio. In our test on 51 measured crystals, with r²SCAN's elastic constants, Slack's was typically off by a factor of 2.6, either way. The ground state's own program gives the stresses. Our own scripts fit the elastic constants to them, and apply the published formulas."}, "values": {"longitudinal_sound_speed_of_a_polycrystal_in_km/s": 4.8, "shear_sound_speed_of_a_polycrystal_in_km/s": 2.7, "Debye_mean_of_the_sound_speeds_in_km/s": 2.95, "highest_sound_speed_in_any_direction_in_km/s": 5.47, "lowest_sound_speed_in_any_direction_in_km/s": 2.24, "acoustic_impedance_of_a_polycrystal_in_MRayl": 12.4, "Debye_temperature_from_the_elastic_constants_in_K": 330, "least_lattice_thermal_conductivity_at_300_K_by_Cahill's_model_in_W/(m_K)": 0.74, "lattice_thermal_conductivity_at_300_K_by_Slack's_formula_in_W/(m_K)": 7.3}, "structure": {"cell": {"a": 5.311}, "sites": [["K", "4a", 0, 0, 0], ["F", "4b", 0.5, 0.5, 0.5]], "relaxed_in": "vdW-DF3-opt2", "starting_structure": "a measured one from the Crystallography Open Database"}, "notes_on_the_results": {"notes": ["Sound, from the elastic constants by VASP's vdW-DF3-opt2: in a polycrystal 4.80 km/s lengthwise and 2.70 in shear, from a bulk modulus of 34.3 GPa, a shear modulus of 18.8 GPa and a density of 2.58 g/cm³. Its acoustic impedance is 12.4 MRayl.", "The three waves' speeds in km/s are 5.47, 2.24 and 2.24 along a. Over all directions they range from 2.24 to 5.47.", "Debye temperature: 330 K, from a mean speed of 2.95 km/s, which is over the single crystal's directions and weights the slowest waves most.", "Cahill's model gives 0.74 W/(m K) at 300 K for the conductivity that its lattice would have as a glass, which is roughly the least that it could have.", "Slack's formula gives 7.3 W/(m K) at 300 K, for 2 atoms in the primitive cell and a Grüneisen parameter of 1.59, which is only guessed from Poisson's ratio, 0.27. No scattering of phonons was calculated."]}, "run_times": {"this_calculation": ["The learned potential PET-OMat, finite-difference Hessian to precondition DFT's relaxation, 2 runs (2 atoms): 1 s each on 4 vCPUs (AMD EPYC).", "VASP, vdW-DF3-opt2 relaxation in a fixed cell for the elastic constants, 2 runs (2 atoms, 8×8×8 k-mesh, 1 step): 16 to 18 s each on 16 vCPUs (AMD EPYC).", "Together these used 9.2 vCPU-minutes."]}}